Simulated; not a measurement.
{"molecule": "YOF", "what": "How fluorooxoyttrium ionises, takes up an electron and breaks into ions, in the gas", "formula": "FOY", "about": "Each species is calculated as one molecule in vacuum, in its lowest form found. Molecules are chosen to fill series, and some have never been made.", "series": ["The ions of MOF, in the gas", "The ions of Y(O)X, in the gas", "Ions by the loss of O from MOF, in the gas", "Ions by the loss of O from Y(O)X, in the gas", "Ions by the loss of F from MOF, in the gas", "Ions by the loss of X from Y(O)X, in the gas"], "method": {"program": "PySCF 2.15.1, with density fitting. Our own code converges most of its orbitals, by direct minimisation, moves the atoms, and does some of its sums in a faster order.", "structures": "Relaxed in ωB97X-D3(BJ) and def2-TZVP (def2-SVP on C and H past 12 atoms), with core potentials beyond Kr, and with diffuse s and p functions for an anion. Differences of its forces gave the harmonic vibrations. Hirshfeld's charges and spins rest on spherical, spin-restricted Hartree–Fock atoms in their ground configurations, with fractional fillings.", "search": "A neutral's shapes, conformers and spins were searched with the learned potential OrbMol-v2, and then with DFT. Each ion was relaxed in its likely spins, first in def2-SVP, from the neutral's structure, from forms that the potential proposed and, with up to 8 atoms, from stretched and bent ones. It's the lowest form that any start reached, even if its bonds changed. Other isomers weren't searched for, and may lie lower.", "energies": "Differences of single points on those structures, with all electrons and scalar relativity (X2C), in x2c-TZVPPall with diffuse s, p and d functions (on H, x2c-TZVPall with a diffuse s). Each electronic state is the lowest found in ωB97X-D3(BJ), and the other methods start from it. Open shells are unrestricted, and so is a singlet where that was found to lower it. The main method is ωB97M-V, whose VV10 term is added after convergence, and B2GP-PLYP is a double hybrid. Each species has the spin that is lowest in ωB97M-V, unless all three other functionals put another lower. PBE0, and r²SCAN more so, tend to spread a hole or an extra electron too widely, which makes such ions too stable. An anion counts only if it holds its electron, in ωB97M-V and at its own structure, since the energy of one that doesn't depends on the basis.", "CCSD(T)": "On BHandHLYP's determinant of the same state, in x2c-QZVPPall with diffuse s to f functions (on H, x2c-TZVPPall with diffuse s and p). The empty orbitals are cut to the natural ones with fillings over about 10⁻⁴, and MP2 adds the rest. The valence is correlated, with the outer core of groups 1 to 12 and the filled d shell of groups 13 and 14. It isn't extrapolated to a complete basis.", "shared_terms": "Every method's value includes the same spin–orbit shift, from two-component X2C with Boettger's screening, in a split-valence basis, with 30% exact and 70% non-collinear Slater exchange, whose spin part is scaled where a transition metal's spin would otherwise change. In tests that scaling itself lowered a state by up to 0.14 eV (2% of an ionisation energy), and which states had it isn't recorded. The shift can also miss much of a degenerate level's lowering, which matters most in small radicals of heavy metals. Adiabatic values and thresholds are for 0 K, with the same unscaled zero-point energies. Vertical ones have none. An affinity is positive where the anion lies below the neutral.", "neutrals_whose_search_was_refined_in_PBE0-D3(BJ)_in_dft": ["YF"]}, "checks_against_measurements": ["On 24 measured vertical ionisation energies of transition metals' compounds (d⁰ and d¹⁰ halides and oxides, metallocenes and two carbonyls), ωB97M-V is off by a mean of 0.22 eV (2.3%), which passes the limit of 5% that was set beforehand, as do its trends. It had no case like this one, so this counts as unchecked.", "On 23 measured adiabatic ionisation energies of transition metals' compounds (small oxides, carbonyls, Cp compounds and three monofluorides), ωB97M-V is off by a mean of 0.22 eV (2.9%), which passes the limit of 5% that was set beforehand, as do its trends. It had no case like this one, so this counts as unchecked.", "On 36 measured adiabatic electron affinities of transition metals' compounds (mostly oxides and carbonyls, with only two halides), ωB97M-V is off by a mean of 0.20 eV (9.8%), which passes the limit of 12% that was set beforehand, as do its trends. It had no case like this one, so this counts as unchecked.", "On 14 measured vertical detachment energies (two thirds of them of metal halides' closed-shell anions), ωB97M-V is off by a mean of 0.13 eV (2.7%), but that is too few to judge. It gave no value for 1 more. Its mean signed error is -2.0%, and its largest is 0.22 eV. Its differences between related molecules are 17% off, and 5 of the 5 that are clearly not zero have the right sign. The other methods' mean errors are PBE0-D3(BJ) 11.1% on 14, r²SCAN-D4 15.0% on 14, B2GP-PLYP-D3(BJ) 5.4% on 14, CCSD(T) 1.2% on 14.", "On 16 measured thresholds of dissociative ionisation (of halomethanes, three hydrides and three carbonyls), ωB97M-V is off by a mean of 0.25 eV (2.1%), which passes the limit of 3% that was set beforehand, as do its trends. It had no case like this one, so this counts as unchecked.", "Vertical affinities and the other thresholds have no check of their own."], "check_of_the_search": "120 of these molecules, of up to 25 atoms, were drawn at random and calculated again from other starts, with twice the search. Of 63 main-group ones, 59 kept their ionisation energies and adiabatic affinity within 0.05 eV (about 0.5% of an ionisation energy), and in 1 a value changed by over 0.2 eV or only one search found the ion. Of 57 with a transition metal, 54 kept their ionisation energies and adiabatic affinity within 0.05 eV (about 0.5% of an ionisation energy), and in none a value changed by over 0.2 eV or only one search found the ion.", "check_in_a_second_code": "Psi4 1.11 repeated ωB97M-V's single points for 56 small molecules drawn at random, from its own first guess and with no search for the electronic state. Of 99 adiabatic ionisation energies and affinities, 88 agree within 0.02 eV (about 0.2% of an ionisation energy, or 1% of an affinity), and 9 differ by over 0.1 eV. In 8 of those Psi4's total energies are the higher, as they would be if it stopped in a higher state. The median difference is 0.3 meV. ", "ionisation": {"vertical_ionisation_energy": {"eV": {"ωB97M-V": 9.02, "PBE0-D3(BJ)": 9.02, "r²SCAN-D4": 8.99, "B2GP-PLYP-D3(BJ)": 9.24, "CCSD(T)": 9.18}, "agreement": "They agree on its sign, and span 0.25 eV (3% of ωB97M-V's).", "of_which_eV": {"spin–orbit": 0.0}}, "adiabatic_ionisation_energy": {"eV": {"ωB97M-V": 8.44, "PBE0-D3(BJ)": 8.45, "r²SCAN-D4": 8.46, "B2GP-PLYP-D3(BJ)": 8.66, "CCSD(T)": 8.64}, "agreement": "They agree on its sign, and span 0.22 eV (3% of ωB97M-V's).", "of_which_eV": {"zero-point": -0.01, "spin–orbit": 0.0}}, "the_ion's_relaxation_from_the_neutral's_structure_in_ωB97M-V_eV": -0.57, "the_orbital_that_is_emptied_in_ωB97M-V": {"percent_on": {"O 2p": 82, "Y 4d": 5, "beyond the free atoms' filled and partly filled shells": 6}, "rms_radius_Å": 1.2, "without_that_electron_it_is_a": "doublet"}}, "attachment": {"vertical_electron_affinity": {"eV": {"ωB97M-V": 1.06, "PBE0-D3(BJ)": 1.2, "r²SCAN-D4": 1.14, "B2GP-PLYP-D3(BJ)": 1.15, "CCSD(T)": 1.19}, "agreement": "They agree on its sign, and span 0.14 eV (13% of ωB97M-V's).", "of_which_eV": {"spin–orbit": 0.0}}, "adiabatic_electron_affinity": {"eV": {"ωB97M-V": 1.12, "PBE0-D3(BJ)": 1.24, "r²SCAN-D4": 1.21, "B2GP-PLYP-D3(BJ)": 1.24, "CCSD(T)": 1.28}, "agreement": "They agree on its sign, and span 0.16 eV (14% of ωB97M-V's).", "of_which_eV": {"zero-point": 0.01, "spin–orbit": 0.0}}, "anion's_vertical_detachment_energy": {"eV": {"ωB97M-V": 1.19, "PBE0-D3(BJ)": 1.32, "r²SCAN-D4": 1.26, "B2GP-PLYP-D3(BJ)": 1.27, "CCSD(T)": 1.31}, "agreement": "They agree on its sign, and span 0.13 eV (11% of ωB97M-V's).", "of_which_eV": {"spin–orbit": 0.0}}, "the_ion's_relaxation_from_the_neutral's_structure_in_ωB97M-V_eV": -0.06, "the_extra_electron's_orbital_in_the_relaxed_anion_in_ωB97M-V": {"percent_on": {"Y 5s": 61, "Y 4d": 6, "beyond the free atoms' filled and partly filled shells": 30}, "rms_radius_Å": 2.7, "without_that_electron_it_is_a": "singlet"}}, "breaking": {"a_threshold_is": "The least energy that an electron has to bring, for two parts at rest in their lowest forms. An ion can appear later than that, since no barrier or rate of breaking is calculated, and attachment happens only at the molecule's resonances, which aren't calculated either. A negative threshold means that the step gives out energy. To break a bond into neutrals or an ion pair, an electron usually has to excite the molecule first, which can take several eV more than the energy given. Only the breaks that are listed were calculated, and another, such as one within a ligand or the loss of H2 or HX, may need less.", "breaks": [{"parts": [{"species": "YF", "name": "yttrium monofluoride", "spins": {"YF": "singlet", "YF⁺": "doublet", "YF⁻": "doublet"}, "in_ωB97M-V_eV": {"adiabatic ionisation energy": 6.66, "adiabatic electron affinity": 0.13}}, {"species": "O", "name": "oxygen atom", "spins": {"O": "triplet", "O⁺": "quartet", "O⁻": "doublet"}, "in_ωB97M-V_eV": {"adiabatic ionisation energy": 13.79, "adiabatic electron affinity": 1.47}}], "thresholds": [{"bond dissociation energy at 0 K": "YOF → YF + O", "eV": {"ωB97M-V": 6.05, "PBE0-D3(BJ)": 6.23, "r²SCAN-D4": 6.71, "B2GP-PLYP-D3(BJ)": 6.15, "CCSD(T)": 6.03}, "agreement": "They agree on its sign, and span 0.68 eV (11% of ωB97M-V's).", "of_which_eV": {"zero-point": -0.06, "spin–orbit": 0.0}}, {"dissociative ionisation": "e⁻ + YOF → YF⁺ + O + 2 e⁻", "eV": {"ωB97M-V": 12.71, "PBE0-D3(BJ)": 12.7, "r²SCAN-D4": 12.9, "B2GP-PLYP-D3(BJ)": 12.72, "CCSD(T)": 12.73}, "agreement": "They agree on its sign, and span 0.20 eV (2% of ωB97M-V's).", "of_which_eV": {"zero-point": -0.05, "spin–orbit": 0.0}, "dissociation_energy_of_YOF⁺_into_these_in_ωB97M-V_eV": 4.27}, {"dissociative ionisation": "e⁻ + YOF → YF + O⁺ + 2 e⁻", "eV": {"ωB97M-V": 19.84, "PBE0-D3(BJ)": 20.06, "r²SCAN-D4": 20.4, "B2GP-PLYP-D3(BJ)": 19.79, "CCSD(T)": 19.53}, "agreement": "They agree on its sign, and span 0.87 eV (4% of ωB97M-V's).", "of_which_eV": {"zero-point": -0.06, "spin–orbit": 0.0}, "dissociation_energy_of_YOF⁺_into_these_in_ωB97M-V_eV": 11.4}, {"dissociative attachment": "e⁻ + YOF → YF⁻ + O", "eV": {"ωB97M-V": 5.92, "PBE0-D3(BJ)": 5.78, "r²SCAN-D4": 6.0, "B2GP-PLYP-D3(BJ)": 6.04, "CCSD(T)": 5.78}, "agreement": "They agree on its sign, and span 0.26 eV (4% of ωB97M-V's).", "of_which_eV": {"zero-point": -0.07, "spin–orbit": -0.03}, "dissociation_energy_of_YOF⁻_into_these_in_ωB97M-V_eV": 7.04}, {"dissociative attachment": "e⁻ + YOF → YF + O⁻", "eV": {"ωB97M-V": 4.59, "PBE0-D3(BJ)": 4.86, "r²SCAN-D4": 5.22, "B2GP-PLYP-D3(BJ)": 4.77, "CCSD(T)": 4.64}, "agreement": "They agree on its sign, and span 0.63 eV (14% of ωB97M-V's).", "of_which_eV": {"zero-point": -0.06, "spin–orbit": 0.0}, "dissociation_energy_of_YOF⁻_into_these_in_ωB97M-V_eV": 5.71}, {"ion pair": "e⁻ + YOF → YF⁺ + O⁻ + e⁻", "eV": {"ωB97M-V": 11.24, "PBE0-D3(BJ)": 11.33, "r²SCAN-D4": 11.41, "B2GP-PLYP-D3(BJ)": 11.35, "CCSD(T)": 11.33}, "agreement": "They agree on its sign, and span 0.17 eV (2% of ωB97M-V's).", "of_which_eV": {"zero-point": -0.05, "spin–orbit": 0.0}}]}, {"parts": [{"species": "YO", "name": "yttrium monoxide", "spins": {"YO": "doublet", "YO⁺": "singlet", "YO⁻": "singlet"}, "in_ωB97M-V_eV": {"adiabatic ionisation energy": 5.99, "adiabatic electron affinity": 1.32}}, {"species": "F", "name": "fluorine atom", "spins": {"F": "doublet", "F⁺": "triplet", "F⁻": "singlet"}, "in_ωB97M-V_eV": {"adiabatic ionisation energy": 17.43, "adiabatic electron affinity": 3.34}}], "thresholds": [{"bond dissociation energy at 0 K": "YOF → YO + F", "eV": {"ωB97M-V": 6.0, "PBE0-D3(BJ)": 5.79, "r²SCAN-D4": 5.97, "B2GP-PLYP-D3(BJ)": 5.85, "CCSD(T)": 5.88}, "agreement": "They agree on its sign, and span 0.21 eV (3% of ωB97M-V's).", "of_which_eV": {"zero-point": -0.04, "spin–orbit": 0.0}}, {"dissociative ionisation": "e⁻ + YOF → YO⁺ + F + 2 e⁻", "eV": {"ωB97M-V": 11.99, "PBE0-D3(BJ)": 11.91, "r²SCAN-D4": 12.03, "B2GP-PLYP-D3(BJ)": 11.98, "CCSD(T)": 11.99}, "agreement": "They agree on its sign, and span 0.12 eV (1% of ωB97M-V's).", "of_which_eV": {"zero-point": -0.04, "spin–orbit": 0.0}, "dissociation_energy_of_YOF⁺_into_these_in_ωB97M-V_eV": 3.55}, {"dissociative ionisation": "e⁻ + YOF → YO + F⁺ + 2 e⁻", "eV": {"ωB97M-V": 23.43, "PBE0-D3(BJ)": 23.22, "r²SCAN-D4": 23.49, "B2GP-PLYP-D3(BJ)": 23.22, "CCSD(T)": 23.2}, "agreement": "They agree on its sign, and span 0.29 eV (1% of ωB97M-V's).", "of_which_eV": {"zero-point": -0.04, "spin–orbit": 0.0}, "dissociation_energy_of_YOF⁺_into_these_in_ωB97M-V_eV": 14.98}, {"dissociative attachment": "e⁻ + YOF → YO⁻ + F", "eV": {"ωB97M-V": 4.68, "PBE0-D3(BJ)": 4.6, "r²SCAN-D4": 4.88, "B2GP-PLYP-D3(BJ)": 4.6, "CCSD(T)": 4.5}, "agreement": "They agree on its sign, and span 0.38 eV (8% of ωB97M-V's).", "of_which_eV": {"zero-point": -0.05, "spin–orbit": 0.0}, "dissociation_energy_of_YOF⁻_into_these_in_ωB97M-V_eV": 5.81}, {"dissociative attachment": "e⁻ + YOF → YO + F⁻", "eV": {"ωB97M-V": 2.66, "PBE0-D3(BJ)": 2.57, "r²SCAN-D4": 2.68, "B2GP-PLYP-D3(BJ)": 2.5, "CCSD(T)": 2.53}, "agreement": "They agree on its sign, and span 0.18 eV (7% of ωB97M-V's).", "of_which_eV": {"zero-point": -0.04, "spin–orbit": 0.0}, "dissociation_energy_of_YOF⁻_into_these_in_ωB97M-V_eV": 3.79}, {"ion pair": "e⁻ + YOF → YO⁺ + F⁻ + e⁻", "eV": {"ωB97M-V": 8.65, "PBE0-D3(BJ)": 8.69, "r²SCAN-D4": 8.74, "B2GP-PLYP-D3(BJ)": 8.62, "CCSD(T)": 8.65}, "agreement": "They agree on its sign, and span 0.12 eV (1% of ωB97M-V's).", "of_which_eV": {"zero-point": -0.04, "spin–orbit": 0.0}}]}], "notes": ["In ωB97M-V the lowest dissociative ionisation here is e⁻ + YOF → YO⁺ + F + 2 e⁻, at 11.99 eV. It's the lowest in the other methods too.", "In ωB97M-V the lowest dissociative attachment here is e⁻ + YOF → YO + F⁻, at 2.66 eV. It's the lowest in the other methods too."]}, "structures": [{"species": "YOF", "spin": "singlet", "starts_relaxed": {"by the learned potential": 8, "by DFT": 5}, "in_ωB97X-D3(BJ)": {"parts": [{"part": "Y", "count": 1, "Hirshfeld_charge_e": 1.04}, {"part": "O", "count": 1, "distances_Å": {"Y–O": 1.809}, "Hirshfeld_charge_e": -0.64}, {"part": "F", "count": 1, "distances_Å": {"Y–F": 2.045}, "Hirshfeld_charge_e": -0.41}], "angles_degrees": {"F–Y–O": [118]}, "zero_point_energy_eV": 0.098, "harmonic_wavenumbers_cm⁻¹": "172 541 869", "atoms_Å": "Y 0.000 0.000 0.000; O -0.263 -1.781 0.184; F 1.626 0.821 0.930"}}, {"species": "YOF⁺", "spin": "doublet", "⟨S²⟩_in_ωB97M-V": 0.76, "starts_relaxed": {"by the learned potential": 20, "by DFT": 8}, "in_ωB97X-D3(BJ)": {"parts": [{"part": "Y", "count": 1, "Hirshfeld_charge_e": 1.52, "Hirshfeld_spin": 0.05}, {"part": "O", "count": 1, "distances_Å": {"Y–O": 2.009}, "Hirshfeld_charge_e": -0.24, "Hirshfeld_spin": 0.94}, {"part": "F", "count": 1, "distances_Å": {"Y–F": 1.911}, "Hirshfeld_charge_e": -0.28, "Hirshfeld_spin": 0.01}], "angles_degrees": {"F–Y–O": [111]}, "zero_point_energy_eV": 0.09, "harmonic_wavenumbers_cm⁻¹": "133 643 682", "atoms_Å": "Y 0.000 0.000 0.000; O -0.146 -2.003 0.034; F 1.694 0.572 0.675"}}, {"species": "YOF⁻", "spin": "doublet", "⟨S²⟩_in_ωB97M-V": 0.75, "starts_relaxed": {"by the learned potential": 20, "by DFT": 8}, "in_ωB97X-D3(BJ)": {"parts": [{"part": "Y", "count": 1, "Hirshfeld_charge_e": 0.16, "Hirshfeld_spin": 0.99}, {"part": "O", "count": 1, "distances_Å": {"Y–O": 1.856}, "Hirshfeld_charge_e": -0.71, "Hirshfeld_spin": 0.0}, {"part": "F", "count": 1, "distances_Å": {"Y–F": 2.098}, "Hirshfeld_charge_e": -0.45, "Hirshfeld_spin": 0.01}], "angles_degrees": {"F–Y–O": [115]}, "zero_point_energy_eV": 0.089, "harmonic_wavenumbers_cm⁻¹": "178 471 792", "atoms_Å": "Y 0.000 0.000 0.000; O -0.158 -1.825 0.299; F 1.668 0.917 0.881"}}], "run_times": ["search over shapes, conformers and spins, with the learned potential OrbMol-v2, 2 runs (2 to 3 atoms): 12 s each on 4 vCPUs (AMD EPYC).", "ωB97X-D3(BJ) relaxations of a neutral species, with its vibrations, and its single points in four functionals and with spin–orbit coupling, and its ions at that structure, its Hartree–Fock orbitals and its dipole in small fields, in PySCF, 5 runs (1 to 3 atoms): 14 to 182 s each on 4 vCPUs (AMD EPYC).", "CCSD(T) in a quadruple-zeta basis, in PySCF, 3 runs (3 atoms): 75 to 194 s each on 8 vCPUs (AMD EPYC).", "search over the ions' shapes, conformers and spins, with the learned potential OrbMol-v2 (3 atoms): 18 s on 4 vCPUs (AMD EPYC).", "ωB97X-D3(BJ) relaxations of a cation, with its vibrations, and its single points in four functionals and with spin–orbit coupling, in PySCF, 5 runs (1 to 3 atoms): 7 to 179 s each on 4 vCPUs (AMD EPYC).", "ωB97X-D3(BJ) relaxations of an anion, with its vibrations, and its single points in four functionals and with spin–orbit coupling, in PySCF, 5 runs (1 to 3 atoms): 10 to 231 s each on 4 vCPUs (AMD EPYC).", "CCSD(T) in a quadruple-zeta basis, in PySCF, 12 runs (1 to 2 atoms): 5 to 139 s each on 4 vCPUs (AMD EPYC)."]}